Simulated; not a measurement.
{"formula": "Mg18Al11", "space_group": "Cm", "property": "Bader charges", "method": {"name": "r²SCAN, with Bader's analysis of the density", "program": "our DFT code", "known_error": "In our tests on over 100 crystals, our DFT code's and VASP's mean charges of an element differed by 0.01 e in the median, and by about 0.3 e at most, in perchlorates, where our DFT code's match a calculation with all the electrons."}, "notes": ["Sites are numbered by element in the order of the structure's list, and are given only where an element's atoms differ by 0.05 e or more.", "A Bader charge is not an oxidation state: in a salt it's usually smaller, and in an alloy it also counts how the atoms share the space.", "Our own script averages the atoms' charges, and gives any maximum of the density on a bond between two like atoms of a non-metal or metalloid to those atoms.", "Electrons between the atoms, as in an electride, count as an atom's unless the density has a maximum there."], "values": {"mean_charges_e": {"Mg": 1.31, "Al": -2.06}, "charges_of_unlike_sites_e": {"Mg1": 1.38, "Mg2": 1.48, "Mg3": 1.21, "Mg4": 1.35, "Mg5": 1.35, "Mg6": 1.04, "Mg7": 1.34, "Mg8": 1.3, "Mg9": 1.34, "Mg10": 1.33, "Mg11": 1.37, "Mg12": 1.25, "Al1": -2.75, "Al2": -1.86, "Al3": -1.95, "Al4": -2.32, "Al5": -1.9, "Al6": -1.94}, "mean_basin_volumes_Å3": {"Mg": 8.8, "Al": 37.4}, "electrons_outside_the_atoms_per_formula_unit": 0.98}, "structure": {"cell": {"a": 10.513, "b": 14.824, "c": 9.092, "beta": 125.17}, "sites": [["Mg", "2a", 0, 0, 0], ["Mg", "2a", 0.0027, 0, 0.3487], ["Mg", "2a", 0.3124, 0, 0.0612], ["Mg", "2a", 0.348, 0, 0.6952], ["Mg", "2a", 0.602, 0, 0.6289], ["Mg", "2a", 0.6325, 0, 0.1656], ["Mg", "4b", 0.0154, 0.3011, 0.6621], ["Mg", "4b", 0.0407, 0.355, 0.3465], ["Mg", "4b", 0.1999, 0.1997, 0.0318], ["Mg", "4b", 0.3309, 0.3269, 0.3492], ["Mg", "4b", 0.3422, 0.3421, 0.7444], ["Mg", "4b", 0.442, 0.1599, 0.9464], ["Al", "2a", 0.8212, 0, 0.5375], ["Al", "4b", 0.0956, 0.0929, 0.7162], ["Al", "4b", 0.1845, 0.1829, 0.5327], ["Al", "4b", 0.2284, 0.4066, 0.9749], ["Al", "4b", 0.2774, 0.0907, 0.348], ["Al", "4b", 0.4997, 0.3173, 0.1615]], "relaxed_in": "r²SCAN", "starting_structure": "a calculated one from the Materials Project"}, "ground_state": {"method": "r²SCAN", "program": "our DFT code", "energy_above_hull_meV_per_atom": 7, "magnetic_order": "none"}, "notes_on_the_results": {"notes": ["The density has maxima away from the nuclei, whose 0.98 electrons per formula unit belong to no atom."]}, "run_times": {"this_property": ["Our DFT code, r²SCAN single point with Bader charges (29 atoms, 180 k-points): 53 s on 16 vCPUs (AMD EPYC)."]}}